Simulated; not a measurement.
{"formula": "VMoO5", "space_group": "Cm", "property": "lattice thermal conductivity", "of": {"temperature_K": 300}, "method": {"name": "the phonons' Boltzmann equation with three-phonon, four-phonon and isotope scattering but none by spins, and wave-like tunnelling between branches, on forces from r²SCAN+U", "program": "The DFT code, phono3py 4.13 and FourPhonon 1.3, with our own scripts for the force constants", "known_error": "In our test of r²SCAN near 300 K on 44 crystals that are bonded in three dimensions, it lay typically 13% above single crystals' measured values and 50% above polycrystals', and one in ten was off by a factor of 2. None of those was a metal or a magnet, or held hydrogen."}, "notes": ["The crystal is taken as perfectly ordered, and any mixing of its elements on one kind of site, as in a solid solution, would usually lower the conductivity, and greatly if their masses differ widely.", "The conductivity is a mean over directions, for the perfect lattice as it is at 0 K, whether or not that survives to this temperature.", "The force constants were fitted to the forces in 100 randomly displaced supercells, with Born charges found by perturbation theory with PBEsol+U, on the crystal as relaxed in that, with a U of 4.38 eV on Mo and 2.4 eV on V.", "The strongest bonds set the cubic forces' share, which says little of a loosely held atom.", "The carriers' medians are weighted by the heat that each mode carries, and that of the free path needn't be the product of the other two. These medians follow whichever modes still carry the heat, so more scattering can raise them.", "The carriers' speed along a direction is only its part that way, and the figures that name no direction are of the mean.", "Branches are counted from the lowest at each wavevector.", "The phonons' mesh has 1,890 wavevectors, and a listed mode's share of the heat is that of all its equivalent wavevectors together. The modes nearest Γ also stand for the longer waves that the mesh misses, so their shares, and those of the lowest frequencies, depend on the mesh.", "Tunnelling between branches is in the conductivity, and is left out of the shares of the heat and of the medians.", "The grains' walls are taken to scatter every phonon. The values by axis within one grain have the bulk crystal's tunnelling.", "The heat capacity and the diffusivity too are the vibrations' alone.", "Wavevectors q are in the reciprocal axes of the conventional cell.", "The remaining notes are on the crystal's structure and ground state.", "r²SCAN+U can choose the wrong magnetic order, or give one to a crystal that really has none.", "A U can give moments to a compound with one d electron that really has none, as it does the metal SrVO₃, and VO₂, whose ions really pair."], "caution": "The crystal's structure or ground state is in some doubt; see the notes after the results.", "structure": {"cell": {"a": 9.396, "b": 3.748, "c": 6.48, "beta": 131.94}, "sites": [["V", "2a", 0, 0, 0], ["Mo", "2a", 0.1272, 0, 0.675], ["O", "2a", 0.0494, 0, 0.3445], ["O", "2a", 0.2147, 0, 0.1134], ["O", "2a", 0.4149, 0, 0.9339], ["O", "2a", 0.6853, 0, 0.7521], ["O", "2a", 0.916, 0, 0.619]], "relaxed_in": "r²SCAN+U (U = 1 eV on V and 2.7 eV on Mo)", "starting_structure": "a calculated one from the Materials Project"}, "values": {"conductivity_W_per_m_K": 7.5, "conductivity_by_axis_W_per_m_K": {"a": 5.5, "b": 13, "c": 5.1}, "principal_conductivities_W_per_m_K": [3.9, 5.6, 13], "isotopically_pure_conductivity_W_per_m_K": 7.5, "conductivity_in_100_nm_grains_W_per_m_K": 5.1, "conductivity_by_axis_within_one_100_nm_grain_W_per_m_K": {"a": 3.4, "b": 9.2, "c": 3.6}, "frequency_below_which_heat_is_carried_in_100_nm_grains_cm-1": {"50%": 92, "90%": 323}, "percent_of_heat_by_the_lowest_three_branches_in_100_nm_grains": 74, "lattice_thermal_diffusivity_mm2_per_s": 3.0, "isochoric_heat_capacity_MJ_per_m3_K": 2.49, "heat_carriers": {"median_free_path_nm": 32, "median_speed_km_per_s": 3.3, "median_lifetime_ps": 7.5, "percent_of_heat_capacity_that_carries_half_the_heat": 1.2}, "heat_carriers_along_the_best_direction": {"median_speed_km_per_s": 3.5, "median_lifetime_ps": 6.3, "percent_of_heat_capacity_that_carries_half_the_heat": 0.84}, "heat_carriers_along_the_worst_direction": {"median_speed_km_per_s": 2.0, "median_lifetime_ps": 12, "percent_of_heat_capacity_that_carries_half_the_heat": 0.37}, "frequency_below_which_heat_is_carried_cm-1": {"50%": 74, "90%": 263}, "percent_of_heat_by_frequency_cm-1": {"0 to 50": 31, "50 to 100": 38, "100 to 150": 14, "150 to 200": 5, "200 to 250": 2, "250 to 300": 3, "300 to 350": 2, "350 to 400": 1, "over 400": 4}, "percent_of_heat_by_branch": {"1": 28, "2": 31, "3": 23, "4": 3, "5": 2, "6": 1, "7 to 21": 12}, "modes_that_carry_the_most_heat": [{"branch": 2, "at": "q = (0, 1/15, 0)", "equivalent_wavevectors": 2, "frequency_cm-1": 23, "speed_km_per_s": 3.9, "lifetime_ps": 150, "percent_of_heat": 3.0}, {"branch": 2, "at": "q = (1/7, 0, 0)", "equivalent_wavevectors": 2, "frequency_cm-1": 24, "speed_km_per_s": 3.4, "lifetime_ps": 130, "percent_of_heat": 2.1}, {"branch": 3, "at": "q = (1/7, 1/15, 0)", "equivalent_wavevectors": 4, "frequency_cm-1": 62, "speed_km_per_s": 7.5, "lifetime_ps": 14, "percent_of_heat": 1.8}, {"branch": 3, "at": "q = (1/7, 0, 0)", "equivalent_wavevectors": 2, "frequency_cm-1": 31, "speed_km_per_s": 4.6, "lifetime_ps": 56, "percent_of_heat": 1.7}, {"branch": 2, "at": "q = (1/7, 0, −1/9)", "equivalent_wavevectors": 2, "frequency_cm-1": 20, "speed_km_per_s": 3.3, "lifetime_ps": 130, "percent_of_heat": 1.7}, {"branch": 1, "at": "q = (0, 1/15, 0)", "equivalent_wavevectors": 2, "frequency_cm-1": 17, "speed_km_per_s": 3.2, "lifetime_ps": 120, "percent_of_heat": 1.5}, {"branch": 2, "at": "q = (0, 0, 1/9)", "equivalent_wavevectors": 2, "frequency_cm-1": 24, "speed_km_per_s": 3.0, "lifetime_ps": 120, "percent_of_heat": 1.5}, {"branch": 1, "at": "q = (1/7, 1/15, −1/9)", "equivalent_wavevectors": 4, "frequency_cm-1": 27, "speed_km_per_s": 3.4, "lifetime_ps": 58, "percent_of_heat": 1.5}], "heat_capacity_weighted_anharmonic_linewidth_percent_of_frequency": 2.6, "cubic_forces_at_classical_thermal_displacements_percent_of_harmonic": 16, "four_phonon_percent_of_heat_carrying_phonons_scattering": 10, "tunnelling_percent_of_conductivity": 4}, "ground_state": {"method": "r²SCAN+U", "program": "dft", "energy_above_hull_meV_per_atom": 64, "magnetic_order": "antiferromagnetic"}, "notes_on_the_results": {"notes": ["The direction of the lowest principal value lies 16° from the normal to a and b.", "The forces are those of the antiferromagnetic state that was calculated, at 0 K. Its spins or orbitals then have less symmetry than the crystal, so the fit averages the force constants over their domains, and misses the harmonic forces by 2.1%. Heat that the spins carry is left out, and so is their scattering of phonons. That scattering would lower the lattice's part, above all where the spins are disordered. In our test at 300 K, MnF₂, MnO and MnTe, and NiO and Fe₂O₃ with a U, came out at 0.7 to 1.4 times their measured conductivities, but Cr₂O₃ at 3.4 times.", "The conductivity would be 12% higher without four-phonon scattering, and 2% lower in the relaxation-time approximation.", "Our own correction for the longest sound waves, which phono3py's mesh samples poorly, gives 11% of the conductivity.", "Tunnelling isn't calculated again for the mean values without four-phonon scattering, with one isotope of each element and in grains, but is held at 0.32 W/(m K).", "By the fitted force constants, the lowest optical mode at Γ is 121 cm⁻¹, moving the atoms mostly along b, with 54% of its kinetic energy on Mo, 30% on V and 16% on O; and the lowest mode of the waves that double the cell, at q = (0, 0, 1/2), is 63 cm⁻¹, with 45% of its kinetic energy on Mo, 31% on O and 23% on V.", "A separate calculation of its harmonic spectrum, by frozen waves, found no imaginary mode at its own wavevectors.", "The remaining notes are on the crystal's structure and ground state.", "The crystal lies 64 meV per atom above another structure of this formula, one from our own calculations in space group P4/n.", "Another structure of this formula, one from the Materials Project in space group P4/n, lies 45 meV per atom below the crystal."]}, "run_times": {"this_property": ["Drawing of randomly displaced supercells: 2 s on 4 vCPUs (AMD EPYC).", "r²SCAN+U single point, 104 runs (spin-polarised): from 16 s (42 atoms, 12 k-points) to 3.2 min (70 atoms, 12 k-points) on 16 vCPUs (AMD EPYC), summing to 78 min.", "PBEsol+U single point, 4 runs (14 atoms, spin-polarised): from 10 s (40 k-points, light settings) to 16 s (60 k-points) on 4 vCPUs (AMD EPYC), summing to 51 s.", "PBEsol+U single point (14 atoms, 270 k-points, spin-polarised): 23 s on 16 vCPUs (AMD EPYC).", "PBEsol+U search for the lowest filling of the orbitals, 2 runs (14 atoms, 18 k-points, spin-polarised, light settings): 7 s each on 4 vCPUs (AMD EPYC).", "PBEsol+U relaxation (14 atoms, 60 k-points, spin-polarised, 8 steps): 17 s on 16 vCPUs (AMD EPYC).", "PBEsol+U single point with band energies, 2 runs (14 atoms, 270 k-points, spin-polarised): 22 s (bands at 30 k-points) and 35 s (bands at 203 k-points) on 16 vCPUs (AMD EPYC).", "PBEsol+U DFPT permittivity and Born charges with their ground state (14 atoms, 144 k-points, 288-point k-mesh for the field's response in a reduced basis, 960-point k-mesh for the sum of the electric susceptibility, spin-polarised): 7.2 min on 16 vCPUs (AMD EPYC).", "phono3py and FourPhonon, phonon Boltzmann transport with three-phonon scattering and randomly sampled four-phonon processes, after a fit of force constants to given forces (7 atoms, 1,890 three-phonon q-points): 7.1 min on 16 vCPUs (AMD EPYC).", "Together these used 25 vCPU-hours."]}}